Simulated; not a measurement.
{"formula": "Sr2BiAlS5", "space_group": "Cmc2_1", "property": "electronic permittivity and Born charges", "method": {"name": "HSE06 perturbation theory, with the ions held, on the structure from r²SCAN", "program": "dft", "known_error": "In our tests of HSE06 on 19 crystals without moments, the electronic permittivity was typically 2% from the measured one, and at worst 35% too low."}, "notes": ["The indices and the reflectance, at normal incidence, hold well below the gap and above the vibrations, and the polarisability is by Clausius and Mossotti's relation. A single permittivity is a mean over directions, and the single index and the reflectance follow from the mean electronic permittivity. The principal indices are listed lowest first, and the birefringence is their spread.", "Tensors have x along a and y in the plane of a and b, and a Born tensor is that of the atom at its site's listed position, with a row for each direction of the field. An element's sites are numbered in the structure's order.", "The structure's stability wasn't tested in HSE06.", "The values leave out spin–orbit coupling.", "The remaining notes are on the crystal's structure and ground state.", "Without spin–orbit coupling, the gap in r²SCAN of a compound of Pb, Bi or Po can be far wider than the real one, as it is in PbTe and Bi₂Te₃.", "With spin–orbit coupling a gap in r²SCAN is usually too narrow, so it needn't be nearer the real one than the gap without."], "caution": "Some of these results are doubtful; see the notes after them.", "values": {"electronic_permittivity": 5.73, "refractive_index": 2.39, "principal_refractive_indices": [2.301, 2.371, 2.504], "birefringence": 0.203, "reflectance_below_the_gap": 0.169, "electronic_polarisability_Å3_per_formula_unit": 32.4, "electronic_permittivity_tensor": [[6.27, 0, 0], [0, 5.62, 0], [0, 0, 5.29]], "born_charges_e": [{"site": "Sr1", "mean": 2.69, "tensor": [[2.41, 0, 0], [0, 2.66, 0.2], [0, 0.36, 3.0]]}, {"site": "Sr2", "mean": 2.69, "tensor": [[2.58, 0, 0], [0, 2.79, -0.27], [0, 0.4, 2.7]]}, {"site": "Bi", "mean": 4.26, "tensor": [[5.82, 0, 0], [0, 3.7, -0.54], [0, -0.44, 3.26]]}, {"site": "Al", "mean": 2.4, "tensor": [[2.86, 0, 0], [0, 2.55, 0.06], [0, 0.49, 1.8]]}, {"site": "S1", "mean": -2.25, "tensor": [[-2.64, 0, 0], [0, -2.69, 0.03], [0, -0.06, -1.42]]}, {"site": "S2", "mean": -2.71, "tensor": [[-4.11, 0, 0], [0, -1.28, 0.15], [0, 0.2, -2.73]]}, {"site": "S3", "mean": -2.72, "tensor": [[-3.3, 0, 0], [0, -2.21, -0.36], [0, -0.49, -2.66]]}, {"site": "S4", "mean": -2.29, "tensor": [[-1.75, 0, 0], [0, -3.12, -0.33], [0, -0.09, -1.99]]}, {"site": "S5", "mean": -2.08, "tensor": [[-1.87, 0, 0], [0, -2.39, -0.02], [0, 0.26, -1.97]]}]}, "structure": {"cell": {"a": 3.971, "b": 17.741, "c": 12.581}, "sites": [["Sr", "4a", 0, 0.1115, 0], ["Sr", "4a", 0, 0.1262, 0.3504], ["Bi", "4a", 0, 0.2032, 0.646], ["Al", "4a", 0, 0.4505, 0.263], ["S", "4a", 0, 0.0245, 0.6716], ["S", "4a", 0, 0.2867, 0.9951], ["S", "4a", 0, 0.3271, 0.31], ["S", "4a", 0, 0.3484, 0.6729], ["S", "4a", 0, 0.4919, 0.9184]], "relaxed_in": "r²SCAN", "starting_structure": "a calculated one from the Alexandria database"}, "ground_state": {"method": "r²SCAN", "program": "dft", "energy_above_hull_meV_per_atom": 12, "magnetic_order": "none"}, "notes_on_the_results": {"notes": ["Those differ slightly, which adds to the error of any difference between the runs, and can by itself fail a check.", "The field's k-mesh was a little too coarse. So HSE06's response is corrected by two thirds of the change that r²SCAN shows from that mesh to a converged one, since HSE06's electronic permittivity changed by about that share in our tests. Uncorrected, the mean electronic permittivity is 5.58."]}, "run_times": {"this_property": ["HSE06 single point (18 atoms, 10 k-points): 19 s on 16 vCPUs (AMD EPYC).", "HSE06 DFPT permittivity and Born charges with their ground state (18 atoms, 10 k-points): 16 min on 16 vCPUs (AMD EPYC).", "r²SCAN DFPT permittivity and Born charges with their ground state (18 atoms, 10 k-points): 57 s on 16 vCPUs (AMD EPYC).", "r²SCAN DFPT permittivity and Born charges with their ground state (18 atoms, 40 k-points, further k-points of its own for the field's response): 39 s on 16 vCPUs (AMD EPYC).", "Together these used 4.9 vCPU-hours."]}}